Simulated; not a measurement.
{"material": "amorphous SiO₂/largely crystalline HfO₂ with an oxide layer of 50% Nd and 50% P", "family": "dipole layers between amorphous silica and largely crystalline hafnia", "design": {"dopant": "Nd", "codopant": "P", "share": 50}, "added_cations_1e14_per_cm2": {"Nd": 3.63, "P": 3.63}, "method": "Learned potentials made this structure. NEP89 quenched the two films, and PET-MAD relaxed them, and then, with every mass set to 25 u, melted the middle of the stack at 5000 K, held it at 3200 K for 4.5 ps, cooled it to 1400 K in 9 ps and then to 100 K, and relaxed it. r²SCAN in our DFT code at 500 eV (PAW, Γ point, dipole correction) then relaxed it for up to 12 steps, towards 0.12 eV/Å. Atoms tagged 0 stayed where the potentials put them, and those tagged 2 moved as one body. The undoped stacks' and crystalline oxides' values were calculated beforehand in our DFT code, with the same PAW files. A threshold shift is the vacuum step of a blank, which is the same stack with a layer of HfO₂, less this stack's. The learned potential is poor for open 4f shells, so it melted La in place of Nd, and only the DFT relaxation tells the two apart. There Nd is trivalent, with its 4f electrons held in the core, so their levels are left out of the gap. In trials with P alone, no chain of bonds joined the silica to the hafnia in 3 of 16 cells. The shift of such a cell is that of two separate faces with the oxide between them, and not of a bonded gate stack.", "check_against_measurements": "This method missed its check: for six elements, differences between mean shifts were 0.32 V off, where 0.25 was allowed and predicting no change gives 0.44. That supports a large change's direction, and not its size. The other quantities are unchecked. No measured shift was compared for Nd. No measured shift was compared for P.", "limits": "There is no silicon channel, gate metal or fixed charge, and the layer was put at the interface by hand. The potentials have no explicit long-range electrostatics. PET-MAD's energies favour large dipoles more than r²SCAN's do, so it probably exaggerates differences between layers. The slab's free faces can set its gap. The melt's height is fixed by an assumed volume for each oxide, which the added thickness mostly repeats.", "note": "This is one small glass. Its step scatters from glass to glass by 0.6 to 1.2 V, depending on the layer, so only the mean of many is a prediction. A state's shares are as our DFT code divides it among the atoms, and another division would give other shares.", "caution": "Some of these results are doubtful; see the notes after them.", "zero_of_the_shifts": "The blank only adds HfO₂ to HfO₂, which should shift nothing, yet its vacuum step lies 0.26 ± 0.05 V from that of the stack with no layer, for an unknown cause. So the zero of these shifts is unsure by about that much, and those from the blank were mostly more negative than the measured ones.", "threshold_shift_of_all_cells_V": {"mean": -0.519, "standard_error": 0.081, "cells": 128, "mean_from_the_stack_with_no_layer": -0.254}, "r2SCAN": {"vacuum_step_hafnia_less_silica_eV": 0.451, "slab_gap_eV": 3.412, "highest_filled_state_shares": {"Si": 0.0, "O": 0.95, "Hf": 0.05, "P": 0.0, "Nd": 0.0}, "lowest_empty_state_shares": {"Si": 0.36, "O": 0.64, "Hf": 0.0, "P": 0.0, "Nd": 0.01}, "threshold_shift_V": -1.925, "largest_force_left_eV_per_angstrom": 0.967, "dopants": {"Nd": {"effective_coordination_number": 5.43, "oxygen_bond_angstrom": 2.386, "share_of_its_oxygens_on_Si": 0.1, "share_of_its_oxygens_on_Hf": 0.48}, "P": {"effective_coordination_number": 3.94, "oxygen_bond_angstrom": 1.544, "share_of_its_oxygens_on_Si": 0.06, "share_of_its_oxygens_on_Hf": 0.44}}, "Si_O_Si_bridges": 46, "oxygens_on_one_Si": 3, "O_O_bonds": 0}, "structure_from_the_learned_potentials": {"cell_angstrom": [10.5, 10.5, 30.0], "elements": "Si Si O O O O O Si O O Si O O O Si O O O Si O O Si Si O O O O Si O O O O Si O Si O Si O Si O O O O O Si O Si Si Si O O Si Si O O O O O O Si O O O O O Si O Si Si O Si O O O O Hf O Hf Hf Hf O O O O O O Hf Hf Hf O O O Hf Hf Hf O O O O O Hf O O O O Hf Hf O O Hf O Hf O O O Hf Hf O O O Hf Hf O O Hf O Hf Hf O Hf O Hf O O O O O O O O O O O O O O O O P O O O Nd O O P O Nd Nd O O O O Nd P O P O", "tags": "000111010100000011001001000110110001111011011111100000000101101100010110222122122112112112122112112122221111222212121212121111222122111111112222111111111111111111111111", "positions_angstrom": [[7.484, 8.54, 6.29], [7.099, 0.85, 6.279], [1.597, 6.34, 5.948], [5.272, 0.127, 11.924], [5.449, 4.186, 12.522], [8.121, 10.325, 11.733], [4.735, 9.194, 8.957], [1.814, 9.07, 11.71], [6.748, 2.186, 5.412], [9.951, 1.7, 11.343], [2.865, 2.581, 6.415], [6.34, 3.605, 7.523], [8.898, 7.745, 6.337], [1.711, 3.65, 5.978], [1.023, 4.974, 6.589], [5.766, 0.5, 7.178], [2.954, 5.033, 12.369], [8.062, 4.196, 12.25], [5.43, 6.338, 6.054], [4.28, 2.982, 5.775], [6.813, 2.11, 11.546], [6.027, 9.98, 8.429], [9.657, 0.68, 8.109], [9.795, 4.423, 10.095], [5.428, 6.012, 7.669], [2.886, 7.628, 7.905], [1.308, 4.886, 8.191], [3.973, 3.838, 11.962], [1.277, 6.083, 10.597], [9.919, 5.189, 6.398], [6.644, 0.297, 9.666], [0.505, 5.546, 13.183], [6.574, 5.019, 8.306], [10.076, 2.051, 8.903], [5.82, 3.424, 5.982], [1.55, 2.996, 10.277], [6.702, 0.533, 11.255], [3.676, 2.3, 12.511], [1.673, 6.045, 12.207], [6.456, 7.503, 5.624], [3.47, 1.155, 10.218], [8.695, 6.579, 11.335], [7.07, 8.876, 7.838], [1.918, 7.647, 12.49], [6.78, 3.272, 12.659], [6.956, 4.825, 9.911], [8.249, 5.144, 10.918], [3.793, 0.827, 11.795], [9.598, 0.074, 11.042], [3.097, 2.569, 8.014], [2.08, 8.963, 5.819], [1.762, 10.338, 6.649], [2.645, 7.499, 6.3], [8.332, 1.097, 7.299], [2.472, 10.2, 8.093], [7.482, 9.965, 5.478], [10.321, 6.966, 8.348], [2.408, 8.768, 10.237], [4.007, 6.961, 5.611], [0.456, 5.724, 9.302], [2.701, 10.273, 12.353], [2.395, 1.121, 5.894], [9.521, 10.228, 9.437], [3.982, 3.714, 10.317], [0.201, 0.15, 6.978], [9.241, 6.435, 7.227], [7.943, 5.784, 7.918], [10.461, 2.788, 10.23], [3.154, 8.936, 8.826], [0.232, 9.59, 11.692], [3.014, 2.603, 9.619], [5.884, 4.93, 5.326], [5.644, 4.199, 22.658], [5.646, 7.699, 22.651], [8.172, 0.705, 22.852], [8.49, 7.528, 20.67], [8.169, 7.704, 22.849], [4.387, 0.699, 24.235], [3.613, 0.693, 20.455], [9.637, 4.201, 24.247], [2.917, 7.696, 22.842], [6.451, 2.067, 16.61], [2.033, 6.078, 21.079], [0.397, 0.712, 22.654], [10.264, 0.34, 19.603], [7.097, 4.037, 18.777], [4.389, 4.197, 24.24], [6.124, 9.324, 19.179], [3.599, 6.611, 17.535], [5.677, 2.451, 24.615], [7.271, 5.936, 21.01], [0.393, 4.199, 22.664], [9.638, 7.702, 24.236], [0.608, 5.997, 19.614], [8.4, 4.337, 20.353], [3.238, 2.445, 24.669], [9.726, 5.839, 21.035], [4.886, 0.543, 18.696], [0.429, 9.454, 24.598], [4.597, 2.592, 20.246], [1.806, 9.45, 23.131], [0.395, 7.698, 22.653], [2.921, 0.702, 22.844], [3.239, 9.447, 24.656], [1.611, 4.209, 19.478], [8.626, 0.876, 20.632], [3.494, 4.406, 20.476], [2.417, 4.892, 16.68], [8.488, 5.957, 24.668], [9.641, 0.703, 24.238], [5.648, 0.709, 22.656], [1.802, 2.449, 23.143], [0.464, 8.608, 14.795], [5.677, 9.45, 24.602], [7.671, 9.463, 20.992], [7.054, 5.952, 23.14], [0.973, 2.264, 19.358], [8.169, 4.202, 22.861], [2.162, 7.39, 18.921], [3.239, 5.952, 24.666], [3.629, 7.647, 20.662], [7.056, 9.454, 23.139], [2.266, 0.612, 18.942], [2.402, 10.07, 15.586], [6.138, 2.305, 18.964], [5.209, 9.176, 14.83], [4.386, 7.696, 24.23], [1.801, 5.946, 23.143], [8.49, 9.452, 24.667], [1.055, 9.354, 19.168], [0.428, 5.954, 24.614], [7.053, 2.453, 23.145], [10.192, 7.954, 19.655], [7.461, 7.778, 18.964], [2.191, 9.391, 20.923], [9.708, 2.692, 20.252], [4.474, 5.973, 21.122], [4.76, 9.479, 20.746], [7.386, 0.685, 19.085], [7.284, 2.479, 20.922], [8.49, 2.452, 24.674], [5.677, 5.95, 24.607], [0.429, 2.449, 24.617], [2.918, 4.198, 22.858], [1.215, 2.792, 17.338], [4.627, 7.89, 18.836], [6.704, 4.437, 15.78], [3.79, 2.728, 17.348], [7.204, 3.02, 15.65], [2.38, 7.623, 16.152], [2.434, 2.902, 15.218], [2.171, 2.238, 20.992], [0.188, 4.128, 15.178], [6.842, 2.564, 14.131], [6.112, 9.354, 17.058], [2.567, 3.333, 16.683], [9.419, 5.901, 15.528], [4.338, 0.55, 16.283], [7.709, 5.973, 17.25], [9.457, 5.17, 18.656], [8.72, 2.898, 15.74], [7.392, 7.883, 15.394], [5.286, 7.072, 16.366], [9.306, 7.344, 13.846], [1.507, 8.867, 15.892], [0.739, 9.197, 17.201], [5.997, 8.372, 15.832], [4.073, 5.126, 18.72]]}, "structure_after_r2SCAN": {"cell_angstrom": [10.5, 10.5, 30.0], "elements": "Si Si O O O O O Si O O Si O O O Si O O O Si O O Si Si O O O O Si O O O O Si O Si O Si O Si O O O O O Si O Si Si Si O O Si Si O O O O O O Si O O O O O Si O Si Si O Si O O O O Hf O Hf Hf Hf O O O O O O Hf Hf Hf O O O Hf Hf Hf O O O O O Hf O O O O Hf Hf O O Hf O Hf O O O Hf Hf O O O Hf Hf O O Hf O Hf Hf O Hf O Hf O O O O O O O O O O O O O O O O P O O O Nd O O P O Nd Nd O O O O Nd P O P O", "tags": "000111010100000011001001000110110001111011011111100000000101101100010110222122122112112112122112112122221111222212121212121111222122111111112222111111111111111111111111", "positions_angstrom": [[7.484, 8.54, 6.29], [7.099, 0.85, 6.279], [1.597, 6.34, 5.948], [5.329, 0.184, 11.871], [5.523, 4.258, 12.392], [8.158, 10.356, 11.694], [4.735, 9.194, 8.957], [1.868, 9.102, 11.716], [6.748, 2.186, 5.412], [10.018, 1.682, 11.321], [2.865, 2.581, 6.415], [6.34, 3.605, 7.523], [8.898, 7.745, 6.337], [1.711, 3.65, 5.978], [1.023, 4.974, 6.589], [5.766, 0.5, 7.178], [3.036, 5.105, 12.265], [8.143, 4.274, 12.149], [5.43, 6.338, 6.054], [4.28, 2.982, 5.775], [6.888, 2.175, 11.384], [6.027, 9.98, 8.429], [9.657, 0.68, 8.109], [9.83, 4.428, 10.039], [5.428, 6.012, 7.669], [2.886, 7.628, 7.905], [1.308, 4.886, 8.191], [4.024, 3.888, 11.916], [1.301, 6.1, 10.573], [9.919, 5.189, 6.398], [6.688, 0.294, 9.628], [0.531, 5.745, 13.146], [6.574, 5.019, 8.306], [10.076, 2.051, 8.903], [5.82, 3.424, 5.982], [1.578, 3.006, 10.255], [6.753, 0.578, 11.212], [3.774, 2.347, 12.469], [1.749, 6.086, 12.176], [6.456, 7.503, 5.624], [3.52, 1.178, 10.188], [8.795, 6.658, 11.133], [7.07, 8.876, 7.838], [2.118, 7.661, 12.398], [6.852, 3.348, 12.49], [6.969, 4.849, 9.892], [8.305, 5.212, 10.834], [3.848, 0.87, 11.769], [9.637, 0.079, 11.022], [3.097, 2.569, 8.014], [2.08, 8.963, 5.819], [1.762, 10.338, 6.649], [2.645, 7.499, 6.3], [8.332, 1.097, 7.299], [2.472, 10.2, 8.093], [7.482, 9.965, 5.478], [10.321, 6.966, 8.348], [2.394, 8.813, 10.21], [4.007, 6.961, 5.611], [0.46, 5.73, 9.309], [2.735, 10.332, 12.292], [2.395, 1.121, 5.894], [9.545, 10.218, 9.418], [4.015, 3.747, 10.263], [0.201, 0.15, 6.978], [9.241, 6.435, 7.227], [7.943, 5.784, 7.918], [10.498, 2.788, 10.222], [3.154, 8.936, 8.826], [0.249, 9.55, 11.644], [3.046, 2.621, 9.616], [5.884, 4.93, 5.326], [6.366, 4.421, 22.005], [6.369, 7.922, 21.999], [8.894, 0.928, 22.199], [9.221, 7.754, 20.054], [8.891, 7.926, 22.196], [5.11, 0.921, 23.582], [4.264, 0.89, 19.905], [10.36, 4.424, 23.594], [3.64, 7.918, 22.19], [6.717, 2.34, 16.384], [2.786, 6.324, 20.378], [1.119, 0.934, 22.001], [11.006, 0.574, 19.03], [7.758, 4.265, 18.23], [5.111, 4.419, 23.588], [6.827, 9.576, 18.576], [4.142, 6.952, 16.806], [6.4, 2.673, 23.962], [8.031, 6.146, 20.354], [1.116, 4.422, 22.011], [10.36, 7.924, 23.583], [1.334, 6.19, 18.88], [9.159, 4.547, 19.707], [3.96, 2.667, 24.017], [10.48, 6.014, 20.296], [5.586, 0.811, 18.271], [1.152, 9.676, 23.945], [5.233, 2.886, 19.626], [2.528, 9.672, 22.478], [1.118, 7.92, 22.001], [3.644, 0.924, 22.192], [3.961, 9.669, 24.003], [2.351, 4.399, 18.871], [9.363, 1.074, 20.035], [4.248, 4.725, 19.731], [2.704, 5.334, 16.262], [9.21, 6.179, 24.016], [10.363, 0.925, 23.586], [6.371, 0.932, 22.003], [2.524, 2.672, 22.491], [0.867, 8.98, 14.245], [6.4, 9.672, 23.95], [8.407, 9.682, 20.375], [7.776, 6.174, 22.488], [1.658, 2.464, 18.728], [8.892, 4.425, 22.208], [2.82, 7.659, 18.247], [3.962, 6.174, 24.014], [4.337, 7.902, 20.002], [7.779, 9.676, 22.486], [3.022, 0.82, 18.201], [2.669, 10.582, 15.126], [6.872, 2.495, 18.524], [5.297, 9.727, 14.528], [5.109, 7.919, 23.578], [2.524, 6.169, 22.49], [9.213, 9.675, 24.014], [1.719, 9.568, 18.546], [1.15, 6.176, 23.962], [7.776, 2.675, 22.493], [10.912, 8.168, 19.073], [8.114, 8.018, 18.39], [2.909, 9.663, 20.277], [10.412, 2.904, 19.615], [5.274, 6.259, 20.342], [5.482, 9.672, 20.164], [8.127, 0.869, 18.496], [8.026, 2.691, 20.32], [9.212, 2.674, 24.022], [6.4, 6.173, 23.954], [1.152, 2.671, 23.965], [3.64, 4.42, 22.205], [1.623, 3.096, 16.755], [5.252, 8.2, 18.135], [6.777, 4.674, 15.394], [4.074, 3.089, 16.064], [7.354, 3.292, 15.348], [2.938, 8.105, 15.508], [2.132, 3.745, 14.458], [2.819, 2.36, 20.354], [0.122, 4.698, 15.377], [6.951, 2.628, 13.943], [6.769, 9.702, 16.473], [2.749, 3.797, 15.856], [9.237, 6.466, 15.242], [4.603, 0.827, 16.114], [7.753, 6.222, 16.925], [10.178, 5.337, 17.852], [8.869, 3.225, 15.42], [7.611, 8.659, 14.303], [5.864, 7.48, 15.669], [9.54, 7.706, 13.449], [1.919, 9.268, 15.315], [1.154, 9.396, 16.662], [6.392, 8.898, 15.178], [4.802, 5.44, 17.922]]}, "notes_on_the_results": {"known_limit": "Where our DFT code holds a lanthanide's 4f shell in the core, it uses pslibrary's PAW files with an added f projector. That projector was set by agreement with VASP, so a repeat in VASP isn't wholly independent. "}, "run_times": ["melt and quench of 2 cells with the learned potential PET-MAD, 64 runs (168 atoms): 2,090 to 5,038 s each on 4 vCPUs (AMD EPYC, Intel Xeon).", "r²SCAN relaxation in our DFT code, 128 runs (168 atoms): 156 to 801 s each on 16 vCPUs (AMD EPYC, Intel Xeon).", "HSE06 single point in our DFT code, 4 runs (168 atoms): 459 to 855 s each on 16 vCPUs (AMD EPYC, Intel Xeon)."]}